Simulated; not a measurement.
{"material": "amorphous SiO₂/largely crystalline HfO₂ with an oxide layer of 75% Sm and 25% P", "family": "dipole layers between amorphous silica and largely crystalline hafnia", "design": {"dopant": "Sm", "codopant": "P", "share": 25}, "added_cations_1e14_per_cm2": {"P": 1.81, "Sm": 5.44}, "method": "Learned potentials made this structure. NEP89 quenched the two films, and PET-MAD relaxed them, and then, with every mass set to 25 u, melted the middle of the stack at 5000 K, held it at 3200 K for 4.5 ps, cooled it to 1400 K in 9 ps and then to 100 K, and relaxed it. r²SCAN in our DFT code at 500 eV (PAW, Γ point, dipole correction) then relaxed it for up to 12 steps, towards 0.12 eV/Å. Atoms tagged 0 stayed where the potentials put them, and those tagged 2 moved as one body. The undoped stacks' and crystalline oxides' values were calculated beforehand in our DFT code, with the same PAW files. A threshold shift is the vacuum step of a blank, which is the same stack with a layer of HfO₂, less this stack's. The learned potential is poor for open 4f shells, so it melted Y in place of Sm, and only the DFT relaxation tells the two apart. There Sm is trivalent, with its 4f electrons held in the core, so their levels are left out of the gap. In trials with P alone, no chain of bonds joined the silica to the hafnia in 3 of 16 cells. The shift of such a cell is that of two separate faces with the oxide between them, and not of a bonded gate stack.", "check_against_measurements": "This method missed its check: for six elements, differences between mean shifts were 0.32 V off, where 0.25 was allowed and predicting no change gives 0.44. That supports a large change's direction, and not its size. The other quantities are unchecked. No measured shift was compared for P. No measured shift was compared for Sm.", "limits": "There is no silicon channel, gate metal or fixed charge, and the layer was put at the interface by hand. The potentials have no explicit long-range electrostatics. PET-MAD's energies favour large dipoles more than r²SCAN's do, so it probably exaggerates differences between layers. The slab's free faces can set its gap. The melt's height is fixed by an assumed volume for each oxide, which the added thickness mostly repeats.", "note": "This is one small glass. Its step scatters from glass to glass by 0.6 to 1.2 V, depending on the layer, so only the mean of many is a prediction. A state's shares are as our DFT code divides it among the atoms, and another division would give other shares.", "caution": "Some of these results are doubtful; see the notes after them.", "zero_of_the_shifts": "The blank only adds HfO₂ to HfO₂, which should shift nothing, yet its vacuum step lies 0.26 ± 0.05 V from that of the stack with no layer, for an unknown cause. So the zero of these shifts is unsure by about that much, and those from the blank were mostly more negative than the measured ones.", "threshold_shift_of_all_cells_V": {"mean": -0.531, "standard_error": 0.08, "cells": 126, "mean_from_the_stack_with_no_layer": -0.278}, "r2SCAN": {"vacuum_step_hafnia_less_silica_eV": -1.961, "slab_gap_eV": 4.127, "highest_filled_state_shares": {"O": 0.96, "Si": 0.02, "Hf": 0.0, "Sm": 0.02, "P": 0.0}, "lowest_empty_state_shares": {"O": 0.45, "Si": 0.0, "Hf": 0.36, "Sm": 0.18, "P": 0.0}, "threshold_shift_V": 0.685, "largest_force_left_eV_per_angstrom": 0.064, "dopants": {"P": {"effective_coordination_number": 3.94, "oxygen_bond_angstrom": 1.542, "share_of_its_oxygens_on_Si": 0.12, "share_of_its_oxygens_on_Hf": 0.5}, "Sm": {"effective_coordination_number": 5.78, "oxygen_bond_angstrom": 2.334, "share_of_its_oxygens_on_Si": 0.14, "share_of_its_oxygens_on_Hf": 0.79}}, "Si_O_Si_bridges": 44, "oxygens_on_one_Si": 8, "O_O_bonds": 0}, "structure_from_the_learned_potentials": {"cell_angstrom": [10.5, 10.5, 30.0], "elements": "O O O O O O Si O Si Si Si O O O O O Si Si Si O O O O O O Si Si Si O O O Si O O O O Si O O O O Si O O O O Si Si O O Si Si O O Si O O O O O Si Si Si Si O O O Si O O O Si O O Hf O O Hf Hf Hf O O O Hf O O O O Hf O O O Hf O O Hf O O O O Hf O Hf O O Hf O O O O O O Hf Hf Hf O Hf Hf O O O Hf Hf O Hf O O O Hf O Hf O O O O O O O O Hf Hf O O Hf O O O O O O O Sm Sm O O P O O Sm Sm O P O Sm O Sm", "tags": "0100011001001011101011011001110111101000011011110111000011000001101010102222111211211221221221212221112212222111221111111222111212112121212222111111111111111111111111", "positions_angstrom": [[2.609, 7.785, 8.489], [7.791, 6.954, 9.972], [5.663, 5.964, 8.706], [4.306, 8.141, 6.541], [8.296, 1.01, 6.378], [8.04, 8.284, 12.287], [8.309, 2.032, 13.266], [8.242, 5.737, 7.701], [5.286, 4.387, 8.64], [9.985, 4.49, 12.029], [10.488, 8.053, 6.655], [6.395, 3.799, 7.631], [3.988, 1.566, 9.369], [2.153, 3.563, 5.921], [5.197, 3.769, 10.103], [1.528, 9.948, 8.98], [3.877, 2.843, 10.404], [8.825, 5.439, 6.215], [1.313, 8.352, 9.204], [3.838, 4.085, 7.978], [5.781, 0.473, 10.875], [6.417, 6.157, 12.027], [0.274, 1.742, 6.211], [8.951, 5.741, 12.048], [2.703, 7.23, 14.633], [6.728, 1.001, 6.708], [0.624, 3.317, 6.455], [8.837, 9.294, 13.322], [1.204, 8.018, 10.796], [4.198, 9.304, 15.123], [6.477, 1.127, 8.336], [5.289, 0.56, 9.323], [4.192, 2.304, 11.895], [0.316, 10.386, 11.141], [6.919, 2.301, 12.441], [6.797, 8.0, 7.725], [1.031, 3.501, 9.586], [1.538, 8.068, 6.137], [9.853, 0.628, 8.405], [2.889, 5.972, 6.466], [6.051, 10.086, 6.284], [5.258, 6.211, 13.115], [0.943, 1.942, 9.903], [4.785, 4.361, 5.561], [5.279, 0.701, 13.619], [2.539, 3.753, 10.194], [5.557, 1.418, 12.228], [0.459, 0.475, 9.608], [9.567, 6.902, 5.917], [10.492, 4.34, 10.483], [3.495, 8.513, 13.873], [1.011, 9.148, 11.988], [9.976, 4.324, 5.885], [4.895, 9.647, 8.606], [7.15, 6.618, 8.518], [6.222, 2.207, 5.724], [2.417, 4.028, 15.359], [2.452, 9.231, 12.814], [7.487, 4.775, 5.452], [0.604, 3.731, 8.009], [3.409, 4.463, 6.444], [5.507, 8.925, 7.287], [6.265, 3.812, 6.01], [7.833, 6.821, 11.587], [4.722, 7.75, 13.107], [0.049, 7.833, 8.307], [9.39, 3.066, 12.554], [2.859, 7.511, 6.906], [8.447, 8.941, 14.851], [9.984, 9.557, 6.306], [8.648, 0.409, 13.074], [9.77, 0.587, 6.798], [8.753, 3.672, 22.534], [1.76, 8.924, 22.541], [7.004, 10.337, 23.019], [3.504, 1.278, 24.548], [0.156, 4.803, 20.645], [10.312, 0.846, 19.267], [1.707, 3.352, 20.473], [5.255, 2.424, 24.122], [8.761, 9.905, 18.883], [7.068, 4.859, 20.853], [3.509, 8.969, 24.499], [8.392, 9.19, 16.797], [4.853, 9.867, 18.627], [1.757, 6.202, 22.731], [7.006, 6.528, 24.544], [0.125, 3.911, 16.989], [7.005, 5.087, 23.018], [1.756, 3.674, 22.537], [8.641, 4.903, 18.73], [5.258, 3.67, 22.535], [3.505, 10.336, 23.023], [7.03, 7.495, 20.321], [8.755, 8.921, 22.538], [5.327, 3.339, 20.45], [0.007, 6.528, 24.546], [5.254, 0.95, 22.734], [7.006, 1.279, 24.544], [3.432, 4.742, 20.93], [2.352, 5.341, 13.957], [3.469, 2.258, 20.587], [8.754, 2.425, 24.119], [3.507, 3.719, 24.493], [5.311, 4.747, 19.013], [1.758, 7.673, 24.124], [1.756, 0.951, 22.733], [0.005, 1.279, 24.546], [3.507, 6.526, 24.544], [3.633, 7.379, 20.722], [1.546, 1.927, 18.85], [2.227, 7.093, 18.41], [0.006, 10.338, 23.022], [3.506, 5.087, 23.018], [8.687, 8.658, 20.482], [7.086, 2.338, 20.584], [3.522, 0.909, 19.028], [1.993, 3.182, 17.06], [10.412, 10.07, 20.885], [5.177, 2.023, 18.821], [1.348, 9.836, 18.656], [5.256, 7.674, 24.12], [1.756, 2.424, 24.122], [0.005, 8.97, 24.497], [5.165, 8.684, 20.322], [2.22, 4.441, 18.651], [3.479, 10.051, 20.757], [8.755, 0.948, 22.731], [3.66, 5.928, 19.305], [5.254, 8.922, 22.535], [6.917, 6.092, 18.824], [6.876, 9.984, 20.84], [5.256, 6.199, 22.729], [8.79, 2.137, 18.607], [7.003, 8.97, 24.494], [10.379, 2.28, 20.699], [7.006, 3.721, 24.496], [5.082, 7.281, 18.624], [0.003, 3.721, 24.493], [0.005, 5.089, 23.019], [8.756, 7.674, 24.122], [8.756, 6.2, 22.732], [10.209, 7.464, 20.038], [8.707, 3.57, 20.374], [5.925, 5.676, 14.554], [8.257, 2.42, 14.842], [6.956, 0.145, 16.802], [0.746, 4.941, 12.955], [10.319, 0.097, 16.925], [7.721, 7.559, 17.648], [2.008, 9.268, 16.36], [6.909, 0.748, 19.004], [5.119, 0.98, 15.673], [4.427, 5.71, 16.514], [10.382, 8.176, 17.241], [0.8, 9.419, 17.212], [10.412, 8.851, 13.125], [5.316, 3.412, 15.679], [1.715, 8.475, 20.412], [3.747, 7.918, 16.802], [6.876, 5.011, 16.762], [5.581, 4.89, 15.893], [3.978, 5.251, 12.879], [0.188, 5.923, 18.549], [3.261, 1.54, 16.992], [8.562, 3.381, 16.727]]}, "structure_after_r2SCAN": {"cell_angstrom": [10.5, 10.5, 30.0], "elements": "O O O O O O Si O Si Si Si O O O O O Si Si Si O O O O O O Si Si Si O O O Si O O O O Si O O O O Si O O O O Si Si O O Si Si O O Si O O O O O Si Si Si Si O O O Si O O O Si O O Hf O O Hf Hf Hf O O O Hf O O O O Hf O O O Hf O O Hf O O O O Hf O Hf O O Hf O O O O O O Hf Hf Hf O Hf Hf O O O Hf Hf O Hf O O O Hf O Hf O O O O O O O O Hf Hf O O Hf O O O O O O O Sm Sm O O P O O Sm Sm O P O Sm O Sm", "tags": "0100011001001011101011011001110111101000011011110111000011000001101010102222111211211221221221212221112212222111221111111222111212112121212222111111111111111111111111", "positions_angstrom": [[2.609, 7.785, 8.489], [7.779, 6.903, 9.964], [5.663, 5.964, 8.706], [4.306, 8.141, 6.541], [8.296, 1.01, 6.378], [7.716, 8.112, 12.255], [8.066, 1.867, 13.079], [8.242, 5.737, 7.701], [5.286, 4.387, 8.64], [9.71, 4.35, 11.947], [10.488, 8.053, 6.655], [6.395, 3.799, 7.631], [3.947, 1.601, 9.253], [2.153, 3.563, 5.921], [5.136, 3.759, 10.1], [1.53, 9.948, 9.081], [3.78, 2.855, 10.314], [8.825, 5.439, 6.215], [1.301, 8.342, 9.205], [3.838, 4.085, 7.978], [5.632, 0.413, 10.822], [6.035, 6.136, 11.788], [0.274, 1.742, 6.211], [8.564, 5.503, 12.041], [2.117, 7.214, 14.334], [6.728, 1.001, 6.708], [0.624, 3.317, 6.455], [8.503, 9.164, 13.22], [1.022, 7.952, 10.762], [3.588, 9.246, 14.965], [6.477, 1.127, 8.336], [5.235, 0.58, 9.266], [3.99, 2.251, 11.799], [0.012, 10.324, 11.069], [6.656, 2.235, 12.356], [6.797, 8.0, 7.725], [0.94, 3.482, 9.591], [1.538, 8.068, 6.137], [9.853, 0.628, 8.405], [2.889, 5.972, 6.466], [6.051, 10.086, 6.284], [4.87, 6.152, 12.876], [0.896, 1.924, 9.97], [4.785, 4.361, 5.561], [4.972, 0.549, 13.477], [2.451, 3.783, 10.142], [5.319, 1.334, 12.145], [0.399, 0.467, 9.622], [9.567, 6.902, 5.917], [10.322, 4.285, 10.436], [3.038, 8.439, 13.667], [0.679, 9.089, 11.902], [9.976, 4.324, 5.885], [4.895, 9.647, 8.606], [7.15, 6.618, 8.518], [6.222, 2.207, 5.724], [1.747, 3.885, 15.297], [2.113, 9.322, 12.668], [7.487, 4.775, 5.452], [0.604, 3.731, 8.009], [3.409, 4.463, 6.444], [5.507, 8.925, 7.287], [6.265, 3.812, 6.01], [7.553, 6.671, 11.54], [4.307, 7.68, 12.982], [0.049, 7.833, 8.307], [9.173, 2.873, 12.378], [2.859, 7.511, 6.906], [8.009, 8.847, 14.726], [9.984, 9.557, 6.306], [8.34, 0.248, 12.865], [9.77, 0.587, 6.798], [7.732, 3.485, 22.3], [0.74, 8.736, 22.307], [5.983, 10.149, 22.785], [2.483, 1.09, 24.314], [-0.855, 4.609, 20.446], [9.361, 0.677, 19.071], [0.696, 3.198, 20.241], [4.234, 2.237, 23.888], [7.847, 9.737, 18.663], [6.052, 4.7, 20.612], [2.488, 8.781, 24.265], [7.58, 9.032, 16.63], [3.806, 9.63, 18.336], [0.736, 6.014, 22.497], [5.986, 6.34, 24.309], [-0.836, 3.834, 16.728], [5.984, 4.899, 22.784], [0.735, 3.486, 22.303], [7.656, 4.675, 18.559], [4.238, 3.483, 22.301], [2.484, 10.149, 22.788], [6.006, 7.321, 20.166], [7.734, 8.734, 22.303], [4.291, 3.145, 20.206], [-1.014, 6.34, 24.312], [4.233, 0.762, 22.5], [5.985, 1.091, 24.31], [2.428, 4.549, 20.697], [2.015, 5.243, 13.914], [2.45, 2.065, 20.357], [7.734, 2.237, 23.885], [2.486, 3.532, 24.259], [4.316, 4.538, 18.74], [0.737, 7.485, 23.889], [0.735, 0.764, 22.499], [-1.016, 1.092, 24.312], [2.487, 6.338, 24.31], [2.69, 7.165, 20.5], [0.544, 1.789, 18.638], [1.317, 6.914, 18.148], [-1.015, 10.15, 22.788], [2.485, 4.899, 22.783], [7.679, 8.462, 20.239], [6.062, 2.19, 20.377], [2.488, 0.725, 18.785], [0.992, 2.998, 16.822], [9.418, 9.872, 20.656], [4.144, 1.848, 18.565], [0.539, 9.74, 18.406], [4.236, 7.486, 23.885], [0.735, 2.236, 23.887], [-1.016, 8.782, 24.263], [4.173, 8.491, 20.108], [1.245, 4.268, 18.41], [2.525, 9.871, 20.534], [7.735, 0.761, 22.497], [2.685, 5.726, 19.081], [4.233, 8.734, 22.3], [5.966, 5.888, 18.697], [5.87, 9.792, 20.619], [4.236, 6.011, 22.495], [7.852, 1.959, 18.446], [5.982, 8.782, 24.26], [9.399, 2.082, 20.52], [5.985, 3.533, 24.261], [4.165, 7.038, 18.401], [-1.018, 3.533, 24.258], [-1.015, 4.901, 22.785], [7.736, 7.486, 23.888], [7.736, 6.013, 22.497], [9.157, 7.249, 19.83], [7.733, 3.377, 20.165], [5.61, 5.585, 14.271], [8.007, 2.186, 14.649], [6.157, -0.009, 16.552], [0.423, 4.844, 12.91], [9.44, 0.004, 16.755], [6.958, 7.411, 17.603], [1.113, 9.199, 16.049], [5.932, 0.575, 18.78], [4.312, 0.898, 15.47], [3.684, 5.627, 15.826], [9.568, 8.089, 17.067], [-0.041, 9.349, 16.966], [10.082, 8.734, 13.026], [4.884, 3.346, 15.344], [0.706, 8.244, 20.161], [2.938, 7.882, 16.628], [6.046, 5.059, 16.625], [4.983, 4.86, 15.526], [3.586, 5.176, 12.738], [-0.84, 5.798, 18.159], [2.26, 1.372, 16.772], [7.578, 3.175, 16.486]]}, "notes_on_the_results": {"known_limit": "Where our DFT code holds a lanthanide's 4f shell in the core, it uses pslibrary's PAW files with an added f projector. That projector was set by agreement with VASP, so a repeat in VASP isn't wholly independent. "}, "run_times": ["melt and quench of 2 cells with the learned potential PET-MAD, 64 runs (166 atoms): 2,978 to 6,451 s each on 4 vCPUs (AMD EPYC, Intel Xeon).", "r²SCAN relaxation in our DFT code, 128 runs (166 atoms): 169 to 1,270 s each on 16 vCPUs (AMD EPYC, Intel Xeon).", "HSE06 single point in our DFT code, 3 runs (166 atoms): 434 to 578 s each on 16 vCPUs (AMD EPYC)."]}